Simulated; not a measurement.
{"formula": "CoPdO2", "space_group": "R-3m", "property": "relaxed structure and ground state", "method": {"name": "LDA", "program": "dft", "in_general": "The crystal is relaxed with density functional theory in a plane-wave PAW code, using LDA, the local density approximation, with spin. DFT starts from a learned potential's guess (PET-MAD or PET-OMat) where that lies near the starting structure, and from the starting structure too where the guess goes far. A few collinear magnetic orders are tried wherever a moment survives, and the relaxation keeps the starting symmetry unless such an order lowers it. All this is at 0 K, for perfectly ordered crystals, without zero-point energy, spin–orbit coupling, a Hubbard U or long-range dispersion forces.", "caveats": ["Its PAW files were made for PBE, and in tests two programs' LDA formation energies typically differed by 0.01 eV per atom, and by 0.02 in oxides."]}, "structure": {"cell": {"a": 2.784, "c": 17.456}, "sites": [["Co", "3a", 0, 0, 0], ["Pd", "3b", 0, 0, 0.5], ["O", "6c", 0, 0, 0.3875]], "relaxed_in": "LDA", "starting_structure": "a calculated one from the Materials Project", "before_relaxation": {"space_group": "R-3m", "cell": {"a": 2.863, "c": 17.873}, "sites": [["Co", "3a", 0, 0, 0], ["Pd", "3b", 0, 0, 0.5], ["O", "6c", 0, 0, 0.3875]]}}, "values": {"volume_Å3_per_atom": 9.77, "density_g_per_cm3": 8.39, "formation_energy_eV_per_atom": -1.134, "band_gap_eV": 0.0, "magnetic_order": "none"}, "notes_on_the_results": {"notes": ["Relaxed CoPdO₂: space group R-3m, 4 atoms in the primitive cell, 9.77 Å³ per atom, 8.39 g/cm³", "Neighbours: Co has 6 O at 1.86 Å [CoO₆ octahedron, angles 83 to 97°]. Pd has 2 O at 1.96 Å (180° apart) and 6 Pd at 2.78 Å. O has 3 Co at 1.86 Å and 1 Pd at 1.96 Å. The shortest Co–Co distance is 2.78 Å and Co–Pd 3.32 Å.", "Formation energy: −1.134 eV per atom, from ferromagnetic hcp Co (space group P6_3/mmc), fcc Pd (space group Fm-3m) and O₂ molecules.", "Magnetism: no moments. No lower state came from starting with parallel or opposed spins.", "Band gap (LDA): none, so it is a metal. The density of states at the Fermi level, averaged over about 0.1 eV, is 0.14 per eV per atom."]}, "run_times": {"this_calculation": ["LDA single point, 13 runs: from 5 s (4 atoms, 256 k-points, spin-polarised) to 8 s (8 atoms, 256 k-points, spin-polarised, light settings) on 4 vCPUs, summing to 78 s.", "LDA relaxation (4 atoms, 1,323 k-points, 5 steps): 9 s on 4 vCPUs (Intel Xeon).", "LDA relaxation (4 atoms, 5,776 k-points, 4 steps): 5 s on 16 vCPUs (AMD EPYC).", "LDA single point with band energies (4 atoms, 1,323 k-points, bands at 540 k-points): 9 s on 4 vCPUs (AMD EPYC).", "Together these used 7.7 vCPU-minutes."]}}